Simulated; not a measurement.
{"formula": "Hf6PdCu", "space_group": "I4/mmm", "property": "electric field gradients and quadrupole couplings", "method": {"name": "r²SCAN", "program": "our DFT code", "known_error": "In our tests on 74 crystals, 83 quadrupole couplings of various elements lay typically 10% from the measured ones, and within 25% four times in five, though small ones can be far off."}, "notes": ["The gradients are for atoms at rest. Vzz is the tensor's principal value of largest size. A coupling is the size of eQVzz/h, for the isotope's tabulated quadrupole moment Q (Stone, IAEA, INDC(NDS)-0833, 2021). A site's number counts its element's sites in the structure's order.", "Spin–orbit coupling is left out, which can move the gradients at and beside Hf. In our tests it moved some heavy elements' by next to nothing, and Bi's in Bi₂Se₃ by over half.", "The gradient at Pd is what is left of large parts that cancel. In our repeats of gradients over 0.3 × 10²¹ V/m² that passed our other checks, our DFT code's and VASP's sizes differed by over a quarter at 3 of 36 sites of Pd and 12 of 55 of Pt."], "caution": "Some of these results are doubtful; see the notes after them.", "values": {"sites": {"Hf1": {"Vzz_1e21_V_per_m2": -1.54, "asymmetry": 0.0, "isotope": "177Hf", "quadrupole_coupling_size_MHz": 125, "highest_NQR_line_MHz": 26.9}, "Hf2": {"Vzz_1e21_V_per_m2": -1.52, "asymmetry": 0.77, "isotope": "177Hf", "quadrupole_coupling_size_MHz": 124, "highest_NQR_line_MHz": 24.9}, "Pd": {"Vzz_1e21_V_per_m2": -3.03, "asymmetry": 0.0, "isotope": "105Pd", "quadrupole_coupling_size_MHz": 48.3, "highest_NQR_line_MHz": 14.5}, "Cu": {"Vzz_1e21_V_per_m2": -3.24, "asymmetry": 0.0, "Vzz_axis": "along c", "isotope": "63Cu", "quadrupole_coupling_size_MHz": 17.2, "highest_NQR_line_MHz": 8.62}}}, "structure": {"cell": {"a": 4.471, "c": 15.804}, "sites": [["Hf", "4e", 0, 0, 0.251], ["Hf", "8g", 0, 0.5, 0.1127], ["Pd", "2a", 0, 0, 0], ["Cu", "2b", 0, 0, 0.5]], "relaxed_in": "r²SCAN", "starting_structure": "a calculated one from the Alexandria database"}, "ground_state": {"method": "r²SCAN", "program": "our DFT code", "energy_above_hull_meV_per_atom": 42, "magnetic_order": "none"}, "notes_on_the_results": {"notes": ["By Löwdin's projections, Cu's d orbitals hold 9.66 electrons, and dxy + dx²−y² − (dxz + dyz)/2 − dz² is 0.00, with z along the axis of Vzz. These counts move charge from anions to cations, so they compare only between sites with like neighbours, and to about 0.03 electron. A positive imbalance makes Vzz more positive, but uneven p orbitals, which aren't counted, often outweigh it.", "At Hf1, Hf2 and Pd, a coarser mesh of k-points may change the gradient by up to a quarter, or by 0.04 × 10²¹ V/m² where it is small."]}, "run_times": {"this_property": ["Our DFT code, r²SCAN single point with electric field gradients (8 atoms, 2,700 k-points): 23 s on 16 vCPUs (AMD EPYC).", "Our DFT code, r²SCAN single point with electric field gradients (8 atoms, 1,200 k-points): 45 s on 4 vCPUs (AMD EPYC).", "Our DFT code, r²SCAN single point (8 atoms, 576 k-points): 44 s on 4 vCPUs (Intel Xeon).", "Together these used 12 vCPU-minutes."]}}